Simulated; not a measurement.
{"formula": "K3Cd4F12", "space_group": "Im-3", "property": "electric field gradients and quadrupole couplings", "method": {"name": "r²SCAN", "program": "dft", "known_error": "In our tests on 74 crystals, 83 quadrupole couplings of various elements lay typically 10% from the measured ones, and within 25% four times in five, though small ones can be far off."}, "notes": ["The gradients are for atoms at rest. Vzz is the tensor's principal value of largest size. A coupling is the size of eQVzz/h, for the isotope's tabulated quadrupole moment Q (Stone, IAEA, INDC(NDS)-0833, 2021)."], "caution": "Some of these results are doubtful; see the notes after them.", "structure": {"cell": {"a": 8.621}, "sites": [["K", "6b", 0, 0.5, 0.5], ["Cd", "8c", 0.25, 0.25, 0.25], ["F", "24g", 0, 0.2346, 0.2872]], "relaxed_in": "r²SCAN", "starting_structure": "a calculated one from the Alexandria database"}, "values": {"sites": {"K": {"Vzz_1e21_V_per_m2": -1.83, "asymmetry": 0.65, "Vzz_axis": "along ⟨100⟩", "isotope": "39K", "quadrupole_coupling_size_MHz": 2.67, "highest_NQR_line_MHz": 1.42}, "Cd": {"Vzz_1e21_V_per_m2": 3.38, "asymmetry": 0.0}, "F": {"Vzz_1e21_V_per_m2": 11.8, "asymmetry": 0.06}}}, "ground_state": {"method": "r²SCAN", "program": "dft", "energy_above_hull_meV_per_atom": 16, "magnetic_order": "none"}, "notes_on_the_results": {"notes": ["At Cd and F, a coarser mesh of k-points may change the gradient by up to a quarter, or by 0.04 × 10²¹ V/m² where it is small.", "The remaining notes are on the crystal's structure and ground state.", "By the formula's charges, its anions' p bands have holes, which r²SCAN tends to spread too far. A real crystal would probably trap those, on single anions or between two, and so have a gap."]}, "run_times": {"this_property": ["r²SCAN single point with electric field gradients (19 atoms, 9×9×9 k-mesh): 15 s on 16 vCPUs (Intel Xeon).", "r²SCAN single point with electric field gradients (19 atoms, 256 k-points): 15 s on 4 vCPUs (Intel Xeon).", "Together these used 5.0 vCPU-minutes."]}}